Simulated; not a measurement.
{"fragment": "Ti(N(CH3)2)", "formula": "TiC2H6N", "face": "C49-TiSi₂(021)", "about": "Part of a network of reactions for the thermal atomic layer deposition of TiSi2 on itself. The slab was cut from the crystal at rev-vdW-DF2's lattice (a = 3.537, b = 13.585, c = 3.572 Å), and is 8.6 Å thick, with its lowest 56% of atoms held and Si outermost. In rev-vdW-DF2 it had the lowest surface energy, by only 0.1%, of 34 endings of 9 low-index faces that aren't polar, each in its smallest cell, at chemical potentials midway between those of the film's equilibria with its two neighbouring solids. In rev-vdW-DF2's tests of this slab with Cl, CO and an adatom, a finer k-mesh than the energies' moved an energy of adsorption by up to 0.010 eV (0.7%), a wider cell (where the site was the same) by 0.01 eV (0.8%), and more held layers by 0.04 eV (3.3%), where the percentages are of those energies' mean size. By rev-vdW-DF2's static energies this ending would take up more Si even at the film's Si-poor limit, so a lone fragment here binds to a face that would probably be partly covered. The solid TiSi2 of a cycle's reactions is the usual form, against which this one's static energy is -0.015 eV an atom in rev-vdW-DF2. The film is taken to be this form of the crystal, though it may grow in another, or be amorphous.", "method": "Plane-wave PAW DFT. rev-vdW-DF2 made the structures and vibrations, from starts that learned potentials proposed, and r²SCAN+rVV10, optB88-vdW and RPBE are single points on those structures. optB88-vdW is close kin to rev-vdW-DF2, so their agreement shows little, and RPBE has no dispersion, so it binds large fragments too weakly. A star marks what is adsorbed. Each fragment is alone in its cell on a clean face, where a film that grows is crowded and rough. Energies are electronic, with no zero-point energy unless they say so. The slab is Ti30Si60, with its lowest 50 atoms held, in a cell of 1.36 nm² by 25 Å, with a dipole correction. Its k-mesh is 2×2 shifted for structures and 3×3 for energies, which are extrapolated from a Gaussian smearing of 0.2 eV. Each energy had a search for lower electronic states. rev-vdW-DF2's also tested for a magnet, and the other methods have spin only where it found one. Free molecules and solids were relaxed in rev-vdW-DF2 too, in cells and meshes of their own, and each method has one cutoff for them and the slab. Atoms count as bonded within 1.22 times the sum of their covalent radii plus 0.1 Å, and hollows of different stacking aren't told apart. Wavenumbers are with the slab held still, so by the reduced mass the stretch of a bond to one of its atoms is too low, by up to about half where that atom is much the lighter.", "search": "The learned potential PET-MAD relaxed 112 starts, which were made by docking it at random sites. It then tried 64 changes to the lowest. Another learned potential relaxed 144 more starts. DFT relaxed 5 of the proposed structures.", "known_errors": ["Against 9 binding energies of H, O and small molecules on Ru, Rh and Ir, derived from measurements, the mean absolute error was 0.33 eV (29% of the mean size) in rev-vdW-DF2, 0.49 (43%) in r²SCAN+rVV10, 0.33 (29%) in optB88-vdW and 0.29 (25%) in RPBE. In rev-vdW-DF2, all of them were too strong. RPBE's error is mostly that of NH₃ and two alkanes, which it binds too weakly or not at all. In rev-vdW-DF2, 7 differences between them of over 0.2 eV (0.61 on average) were 25% off, and 100% had the right sign. So rev-vdW-DF2 missed our pass mark (0.2 eV and 25%, with differences under 50% off and 85% right in sign). Trends between faces are barely tested. No measured case had a halogen, a precursor or a large ligand, or was on Mo or a compound.", "In all 26 whole reactions that were checked against tabulated enthalpies (of metal halides, carbonyls and RuO₄), all four methods put the way from the gaseous precursor to the film too far uphill, by a mean 1.6 to 1.9 eV a molecule (47% to 57% of the mean size). Their spread doesn't show this error, and how it's shared among the steps is unknown.", "A random 75 early fragments were searched again, about three times as hard and from another seed. In rev-vdW-DF2 that found a state over 0.1 eV lower (3% of a mean formation energy) in 6 of them, by at most 0.8 eV. The larger ones among them had had about 50 to 65 starts on PET-MAD, where later ones have 112."], "formation_energy_eV": {"reaction": "Ti(solid) + 2 CH4(g) + NH3(g) → Ti(N(CH3)2)* + 2.5 H2(g)", "rev-vdW-DF2": -0.04, "r²SCAN+rVV10": 0.02, "optB88-vdW": -0.11, "RPBE": 0.74, "range": "0.85 eV, 374% of their mean size (0.13 eV without RPBE)", "signs": "differ, but only by RPBE's"}, "in_rev-vdW-DF2": {"bonded": "Ti to 4 Si and 2 Ti", "bonds_to_the_slab_Å": {"Ti1–Si(s)": [2.54, 2.54, 2.71, 2.81], "Ti1–Ti(s)": [2.86, 2.86]}, "own_bonds_Å": {"Ti1–N6": 1.9, "C2–N6": 1.45, "N6–C7": 1.45}, "bader_charge_e": 0.89, "bader_charges_e": {"Ti1": 1.29, "C2": 0.34, "N6": -1.11, "C7": 0.34}, "work_function_eV": {"clean": 4.95, "with_it": 4.39}, "d_band_centre_of_the_bonded_atoms_when_clean_eV": 1.01, "largest_move_of_a_slab_atom_Å": 0.15, "wavenumbers_cm-1": "49 52 65 85 145 165 226 228 236 295 316 558 928 1036 1049 1099 1139 1232 1386 1407 1412 1426 1432 1452 2877 2879 2920 2925 2983 2984", "poses_and_their_eV_above_it_on_the_structures_mesh": [["Ti to 4 Si and 2 Ti", 0.0], ["Ti to 4 Si and 2 Ti", 0.06], ["Ti to 4 Si and 2 Ti; N to 1 Si", 0.08]], "structure_Å": "Ti1 0.00 0.00 0.74; C2 1.45 -0.19 3.31; H3 2.17 0.59 3.63; H4 1.98 -0.92 2.68; H5 1.09 -0.71 4.21; N6 0.34 0.39 2.57; C7 -0.39 1.41 3.31; H8 -1.19 1.84 2.68; H9 0.28 2.23 3.62; H10 -0.86 0.98 4.21; Si(s) -0.40 -0.46 -1.90; Ti(s) -0.59 2.11 -1.10; Ti(s) 2.17 -0.29 -1.10; Si(s) -2.33 0.13 -0.27; Si(s) 0.46 -2.29 -0.27; Si(s) 1.78 2.05 0.05"}, "run_times": ["a search for a fragment's poses with the learned potential PET-MAD (100 atoms): 940 s on 16 vCPUs (Intel Xeon).", "relaxations with a learned potential, and not DFT (100 atoms): 22 s on one shared H100.", "rev-vdW-DF2 relaxation of a slab, 6 runs (90 to 100 atoms): 52 to 594 s each on 16 vCPUs (AMD EPYC, Intel Xeon).", "rev-vdW-DF2 single point on a slab, with a search for lower electronic states, 3 runs (90 to 100 atoms): 31 to 684 s each on 16 vCPUs (AMD EPYC, Intel Xeon).", "r²SCAN+rVV10 single point on a slab, with a search for lower electronic states, 2 runs (90 to 100 atoms): 119 to 140 s each on 16 vCPUs (AMD EPYC).", "optB88-vdW single point on a slab, with a search for lower electronic states, 2 runs (90 to 100 atoms): 33 to 63 s each on 16 vCPUs (AMD EPYC).", "RPBE single point on a slab, with a search for lower electronic states, 2 runs (90 to 100 atoms): 34 to 44 s each on 16 vCPUs (AMD EPYC).", "rev-vdW-DF2 force constants of an adsorbate by finite differences in the DFT code, 2 runs (100 atoms): 487 to 740 s each on 16 vCPUs (AMD EPYC, Intel Xeon)."]}